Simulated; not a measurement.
{"formula": "HgGa4Sb4Te", "space_group": "R3m", "property": "surface energy and band edges", "of": {"face": "(0 0 0 1)", "terminations": ["half a plane of Hg, with Sb at 2.71 Å beneath it as cut", "half a plane of Hg, with Te at 1.30 Å beneath it as cut"]}, "method": {"name": "r²SCAN+rVV10 on a slab, with HSE06 for the band edges that are marked so", "program": "dft", "known_error": "In our tests on ten faces, ionisation energies were on average 0.4 eV off in HSE06 and 0.8 in r²SCAN, and up to 1.1 and 1.7 too low (MgO), and seven faces' affinities 0.3 and 0.4 eV off on average, and up to 0.9 and 1.2; the surface energy is untested."}, "notes": ["The band edges given are the crystal's own.", "The surface stress is rough: in our test on one face of a metal, it went from 0.8 to 1.9 N/m with the mesh and the thickness.", "The cut leaves half of one plane on each side, and a face that ends in a whole plane can have very different values.", "The cut breaks 9.1 Hg–Te (2.83 Å) and 3.0 Hg–Sb (2.71 Å) bonds per nm², for the two new faces together.", "The slab's two sides differ, so its energy and stress are their means, and any pair of numbers is in the order of the terminations.", "The slab is bare and stoichiometric. A learned potential (PET-OMat) chose its cut and starting positions, from which r²SCAN+rVV10 relaxed it, with its middle held. A reconstruction may have been missed.", "The remaining notes are on the crystal's structure and ground state.", "Without spin–orbit coupling, a narrow gap in r²SCAN+rVV10 of a compound of Sb, Te, Hg or Tl can be too wide as well as too narrow.", "With spin–orbit coupling a gap in r²SCAN+rVV10 is usually too narrow, so it needn't be nearer the real one than the gap without."], "caution": "Some of these results are doubtful; see the notes after them.", "structure": {"cell": {"a": 4.352, "c": 54.059}, "sites": [["Hg", "3a", 0, 0, 0], ["Ga", "3a", 0, 0, 0.196], ["Ga", "3a", 0, 0, 0.3993], ["Ga", "3a", 0, 0, 0.594], ["Ga", "3a", 0, 0, 0.7976], ["Sb", "3a", 0, 0, 0.0502], ["Sb", "3a", 0, 0, 0.245], ["Sb", "3a", 0, 0, 0.4483], ["Sb", "3a", 0, 0, 0.8466], ["Te", "3a", 0, 0, 0.6425]], "relaxed_in": "r²SCAN+rVV10", "starting_structure": "a calculated one, made by putting other elements into a structure from the Materials Project or the Crystallography Open Database and relaxing it with the learned potential PET-OMat", "slab": {"atoms": 40, "thickness_A": 36.0, "surface_cell": {"a": 4.35, "b": 7.54, "gamma": 90.0}}}, "values": {"mean_surface_energy_J_per_m2": 0.58, "ionisation_energy_eV": [4.54, 4.66], "electron_affinity_eV": [4.33, 4.44], "ionisation_energy_hse06_eV": [4.51, 4.85], "electron_affinity_hse06_eV": [3.94, 4.27], "work_function_eV": [4.58, 4.69], "mean_tensile_surface_stress_averaged_over_directions_N_per_m": 0.9, "outer_atoms_move_out_from_slab_middle_A": [{"Hg": -0.85}, {"Hg": -1.18}]}, "ground_state": {"method": "r²SCAN+rVV10", "program": "dft", "energy_above_hull_meV_per_atom": 15, "magnetic_order": "none"}, "notes_on_the_results": {"notes": ["Relaxing moves Hg atoms by up to 2.6 Å, so the values are of a face that has rearranged, and may no longer end as it was cut.", "The slab has no gap, because its faces have states of their own or charge passes between them. Moments or a larger reconstruction could open a gap and lower the energy.", "HSE06 was run on a mesh that is coarse for a slab with no gap, so its band edges are less sure.", "The values leave out spin–orbit coupling, which takes the crystal's gap from 0.21 to 0.00 eV, and can move both band edges. If it inverts the bands, the real face may have states that cross the gap."]}, "run_times": {"this_property": ["The learned potential PET-OMat, first guess at the structure, which DFT may not use (10 atoms): 8 s on 4 vCPUs (Intel Xeon).", "The learned potential PET-OMat, screening and relaxations of candidate slabs, 4 runs (at most 128 atoms): from 44 s (1 face) to 4.7 min (14 faces) on 16 vCPUs, summing to 7.9 min.", "r²SCAN+rVV10 relaxation in a fixed cell, 6 runs (cell with vacuum): from 52 s (50 atoms, 6 k-points, 4 steps) to 5.3 min (80 atoms, 6 k-points, 6 steps) on 16 vCPUs (AMD EPYC), summing to 15 min.", "r²SCAN+rVV10 relaxation in a fixed cell (50 atoms, 6 k-points, cell with vacuum, 5 steps): 6 s on one H100 GPU.", "r²SCAN+rVV10 single point, 21 runs: from 16 s (20 atoms, 15 k-points, cell with vacuum) to 11 min (100 atoms, 21 k-points, cell with vacuum) on 16 vCPUs (AMD EPYC), summing to 53 min.", "r²SCAN+rVV10 single point, 4 runs: from 51 s (10 atoms, 112 k-points) to 2.0 min (50 atoms, 7 k-points, cell with vacuum) on 4 vCPUs, summing to 4.6 min.", "r²SCAN+rVV10 single point (20 atoms, 416 k-points): 8 s on one H100 GPU.", "r²SCAN+rVV10 single point with band energies, 2 runs (80 atoms, cell with vacuum): 3.8 min (8 k-points, bands at 11 k-points) and 5.0 min (7 k-points, bands at 15 k-points) on 16 vCPUs (AMD EPYC).", "r²SCAN+rVV10 single point with band energies, 2 runs (10 atoms, bands at 1 k-point): 12 s (64 k-points) and 14 s (100 k-points) on 4 vCPUs (AMD EPYC).", "HSE06 single point with band energies, 2 runs (10 atoms, 64 k-points, bands at 3 k-points): 56 to 66 s each on 16 vCPUs.", "HSE06 single point, 2 runs (cell with vacuum): 8.5 min (20 atoms, 15 k-points) and 59 min (50 atoms, 3 k-points) on 16 vCPUs (AMD EPYC).", "HSE06 single point (50 atoms, 4 k-points, cell with vacuum): 49 min on 32 vCPUs (AMD EPYC).", "Together these used 68 vCPU-hours and 15 s of an H100.", "These runs were for 5 cuts of its faces together."]}}